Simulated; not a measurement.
{"formula": "KCuThSe3", "space_group": "Cmcm", "property": "spin–orbit splittings at the band edges", "method": {"name": "r²SCAN with spin–orbit coupling", "program": "dft", "known_error": "In our tests on 11 semiconductors with no atom heavier than tellurium, r²SCAN's split-off energies were typically 5% under the measured ones (in Carrier and Wei, arXiv:cond-mat/0403409), while its gaps are usually too narrow, and its spin splittings have had only one test against measurement (Sakano et al., arXiv:1205.3005)."}, "notes": ["The bands, and so the gap, were made self-consistent with spin–orbit coupling, with no atom moved.", "The crystal has an inversion, which with time reversal keeps every level twofold, so no band's spins are split.", "Coordinates of k are in the reciprocal axes of the conventional cell.", "The remaining notes are on the crystal's structure and ground state.", "r²SCAN+rVV10 puts Cu's and Ag's filled d levels too high, so such a compound's gap is typically 0.6 to 1.1 eV too narrow, and can close."], "values": {"r²SCAN_gap_without_the_coupling_eV": 1.93, "r²SCAN_gap_with_the_coupling_eV": 1.9, "valence_top_at": "Γ", "conduction_bottom_at": "zone-boundary point k = (0, 1, 0)", "valence_spin_splitting_meV": 0, "valence_spin_splitting_coefficient_α_eV_Å": 0, "conduction_spin_splitting_meV": 0, "conduction_spin_splitting_coefficient_α_eV_Å": 0}, "structure": {"cell": {"a": 4.188, "b": 14.241, "c": 10.898}, "sites": [["K", "4c", 0, 0.254, 0.25], ["Cu", "4c", 0, 0.5315, 0.25], ["Th", "4a", 0, 0, 0], ["Se", "4c", 0, 0.9313, 0.25], ["Se", "8f", 0, 0.3684, 0.5682]], "relaxed_in": "r²SCAN+rVV10", "starting_structure": "a calculated one from the Open Quantum Materials Database"}, "ground_state": {"method": "r²SCAN+rVV10", "program": "dft", "energy_above_hull_meV_per_atom": 0, "magnetic_order": "none"}, "notes_on_the_results": {"notes": ["Without the coupling, neither edge is a threefold level that lies clear of the other bands, so no split-off energy is given."]}, "run_times": {"this_property": ["r²SCAN single point, 2 runs (12 atoms): 29 s (48 k-points) and 63 s (144 k-points) on 4 vCPUs (Intel Xeon).", "r²SCAN single point with band energies (12 atoms, 48 k-points, bands at 52 k-points): 12 s on 16 vCPUs (Intel Xeon).", "r²SCAN single point with band energies (12 atoms, 48 k-points, bands at 8 k-points): 21 s on 4 vCPUs (Intel Xeon).", "r²SCAN+SOC single point with band energies (12 atoms, 48 k-points, with a search for the band edges over many further k-points): 15 s on 16 vCPUs (AMD EPYC).", "Together these used 15 vCPU-minutes."]}}